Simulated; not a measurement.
{"formula": "Ti6ZnAl3", "space_group": "P2_1/m", "property": "relaxed structure and formation energy", "method": {"name": "r²SCAN", "program": "dft", "known_error": "On alloys and other crystals with few anions or none in our tests, it missed measured formation enthalpies by 0.05 eV per atom and volumes by 1.5% on average. Its competing phases and elements may have used any of our builds. Put on one zero, their energies agreed within 0.13 meV per atom in nine of ten, but about one magnetic run in fifty ended in another state."}, "notes": ["A learned potential took the relaxation's first steps, and DFT finished it. No distortion of lower symmetry was looked for, except any that an order of spins or orbitals brings, so the crystal may be unstable against one.", "The hull is built from a list of measured and predicted phases of these elements, in the same method. Most of those were relaxed by a learned potential and then loosely by DFT, which in a few left the potential's cell as it was.", "In our tests the cohesive energies of 22 transition metals missed by 0.4 eV per atom on average, and a compound carries its elements' errors in proportion.", "The states at the Fermi level are averaged over about 0.1 eV.", "A label such as Ti1 counts that element's sites, in the structure's order.", "The formation energy is relative to ω-Ti (lower in r²SCAN than its usual form), hcp Zn and fcc Al.", "Our list of phases has no other structure of this formula, so none was compared.", "r²SCAN can give a metal moments that are too large, or that the real one lacks, and can choose the wrong order."], "structure": {"cell": {"a": 7.668, "b": 4.593, "c": 9.875, "beta": 110.49}, "sites": [["Ti", "2e", 0.0008, 0.25, 0.1676], ["Ti", "2e", 0.0049, 0.25, 0.6548], ["Ti", "2e", 0.2061, 0.25, 0.9628], ["Ti", "2e", 0.4076, 0.25, 0.769], ["Ti", "2e", 0.6071, 0.25, 0.566], ["Ti", "2e", 0.7935, 0.25, 0.3615], ["Zn", "2e", 0.5973, 0.25, 0.0648], ["Al", "2e", 0.2026, 0.25, 0.4675], ["Al", "2e", 0.3941, 0.25, 0.2658], ["Al", "2e", 0.806, 0.25, 0.8636]], "relaxed_in": "r²SCAN", "before_relaxation": {"source": "a calculated one from the Alexandria database", "space_group": "P2_1/m", "cell": {"a": 7.668, "b": 4.6, "c": 9.932, "beta": 111.58}, "sites": [["Ti", "2e", 0.0068, 0.25, 0.1721], ["Ti", "2e", 0.0121, 0.25, 0.6637], ["Ti", "2e", 0.2125, 0.25, 0.9701], ["Ti", "2e", 0.4179, 0.25, 0.772], ["Ti", "2e", 0.6146, 0.25, 0.569], ["Ti", "2e", 0.7997, 0.25, 0.3659], ["Zn", "2e", 0.6047, 0.25, 0.0699], ["Al", "2e", 0.2031, 0.25, 0.4703], ["Al", "2e", 0.398, 0.25, 0.2701], ["Al", "2e", 0.8126, 0.25, 0.866]]}}, "values": {"formation_energy_eV_per_atom": -0.323, "energy_above_hull_meV_per_atom": 28, "cohesive_energy_eV_per_atom": 4.36, "band_gap_eV": 0.0, "states_at_fermi_level_per_eV_per_atom": 0.42, "unenhanced_sommerfeld_coefficient_mJ_per_K2_per_mol_of_atoms": 0.99, "density_g_per_cm3": 4.42, "volume_Å3_per_atom": 16.29, "magnetic_order": "antiferromagnetic", "kind_of_order_is_decided_in_this_method": true, "net_moment_μB_per_formula_unit": 0.0, "dimensions_of_bonding": 3, "is_polar": false, "nearest_neighbours_Å": {"Ti–Al": 2.77, "Ti–Zn": 2.77, "Ti–Ti": 2.78, "Al–Al": 2.81}, "neighbours": {"Ti1": "5 Al at 2.81 to 2.85 Å, 6 Ti at 2.83 to 2.97 Å and 1 Zn at 2.90 Å [anticuboctahedron]", "Ti2": "4 Al (1 at 2.77, 2 at 2.81 and 1 at 2.96 Å) and 8 Ti at 2.78 to 2.90 Å [anticuboctahedron]", "Ti3 and Ti4": "3 Zn at 2.77 to 2.83 Å, 4 Al at 2.83 to 2.89 Å and 5 Ti at 2.81 to 2.97 Å [anticuboctahedron]", "Ti5": "7 Al (3 at 2.80, 3 at 2.84 and 1 at 2.91 Å) and 5 Ti (1 at 2.85, 3 at 2.86 and 1 at 2.92 Å) [anticuboctahedron]", "Ti6": "7 Ti at 2.78 to 2.89 Å, 1 Zn at 2.79 Å and 4 Al (2 at 2.84, 1 at 2.87 and 1 at 2.94 Å) [anticuboctahedron]", "Zn": "8 Ti at 2.77 to 2.90 Å, 2 Zn at 2.79 Å and 2 Al at 2.92 and 2.96 Å [anticuboctahedron]", "Al1": "11 Ti at 2.77 to 2.94 Å and 1 Al at 2.86 Å [anticuboctahedron]", "Al2": "3 Al (2 at 2.81 and 1 at 2.86 Å), 8 Ti (2 at 2.83, 5 at 2.84 and 1 at 2.87 Å) and 1 Zn at 2.92 Å [anticuboctahedron]", "Al3": "9 Ti at 2.80 to 2.96 Å, 2 Al at 2.81 Å and 1 Zn at 2.96 Å [anticuboctahedron]"}, "lowest_mixture_of_other_formulas": [{"formula": "Ti3ZnAl2", "space_group": "P4/mmm", "share_of_atoms": 0.6, "formation_energy_eV_per_atom": -0.388, "structure_is_from": "Alexandria"}, {"formula": "Ti3Al", "space_group": "P6_3/mmc", "share_of_atoms": 0.4, "formation_energy_eV_per_atom": -0.296, "structure_is_from": "the Materials Project"}], "energy_above_that_mixture_meV_per_atom": 28}, "run_times": {"relaxation_and_ground_state": ["The learned potential PET-MAD, first guess at the structure, which DFT may not use (20 atoms): 14 s on 4 vCPUs (AMD EPYC).", "r²SCAN single point (20 atoms, 36 k-points, spin-polarised): 3.0 min on 4 vCPUs (Intel Xeon).", "r²SCAN single point, 4 runs (20 atoms, 144 k-points, spin-polarised, light settings): 29 s to 2.6 min each on 16 vCPUs, summing to 4.9 min.", "r²SCAN relaxation, 4 runs (spin-polarised): from 69 s (20 atoms, 120 k-points, 6 steps) to 2.3 min (40 atoms, 60 k-points, 6 steps) on 16 vCPUs, summing to 7.4 min.", "r²SCAN single point, 55 runs: from 6 s (20 atoms, 144 k-points, light settings) to 2.0 min (20 atoms, 144 k-points, spin-polarised, light settings) on 16 vCPUs, summing to 34 min.", "r²SCAN single point with band energies (40 atoms, 144 k-points, bands at 136 k-points, spin-polarised): 2.2 min on 16 vCPUs (AMD EPYC).", "Together these used 13 vCPU-hours."]}}